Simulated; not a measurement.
{"formula": "AgCu2F5", "space_group": "P2_1/m", "property": "magnetic ground state among collinear orders", "method": {"name": "r²SCAN+U (U = 3 eV on Cu)", "program": "dft", "known_error": "It can choose the wrong order, or give one to a crystal that really has none, and on three antiferromagnets of divalent Cu in our tests, r²SCAN with a U made the strongest coupling 1.3 to 1.9 times the measured one. Its competing phases and elements may have used any of our builds. Put on one zero, their energies agreed within 0.13 meV per atom in nine of ten, but about one magnetic run in fifty ended in another state."}, "notes": ["The moments are spins alone, and a site's is that within a sphere whose radius is about 0.4 of its atom's shortest bond.", "A label such as F3 counts that element's sites, in the structure's order.", "In our tests on five chlorides and bromides, the gap in r²SCAN with a U was up to 1.5 eV too narrow. We have tested no fluoride, whose gap may be several eV too narrow.", "Where Cu is beyond divalent, the gap and the moments can be false: r²SCAN with a U gave both to LaCuO₃, whose films are paramagnetic metals (Wang et al., arXiv:2504.07369, 2025).", "With a U, an order of the d orbitals can distort a crystal far more than it really does."], "caution": "Some of these results are doubtful; see the notes after them.", "values": {"magnetic_order": "antiferromagnetic", "kind_of_order_is_decided_in_this_method": true, "net_moment_μB_per_formula_unit": 0.0, "site_moments_μB": {"Cu": [0.78, -0.78], "F3": [0.05, -0.05]}, "list_of_orders": [{"order": "spins opposed in none of the Cu–Cu pairs at 2.97 Å, none at 3.14 Å, all at 3.66 Å and all at 4.67 Å", "energy_meV_per_magnetic_atom": -6.5}, {"order": "the ground state's order (spins opposed in all of the Cu–Cu pairs at 2.97 Å, none at 3.14 Å, all at 3.66 Å and all at 4.67 Å)", "energy_meV_per_magnetic_atom": -6.5}, {"order": "spins opposed in all of the Cu–Cu pairs at 2.97 Å, all at 3.14 Å, all at 3.66 Å and none at 4.67 Å", "energy_meV_per_magnetic_atom": -6.3}, {"order": "spins opposed in all of the Cu–Cu pairs at 2.97 Å, none at 3.14 Å, all at 3.66 Å and none at 4.67 Å", "energy_meV_per_magnetic_atom": -6.3}, {"order": "parallel spins", "energy_meV_per_magnetic_atom": 0}]}, "structure": {"cell": {"a": 3.143, "b": 12.121, "c": 5.374, "beta": 101.91}, "sites": [["Ag", "2e", 0.1332, 0.25, 0.1098], ["Cu", "4f", 0.1515, 0.599, 0.3811], ["F", "2e", 0.794, 0.25, 0.4924], ["F", "4f", 0.1618, 0.0642, 0.3561], ["F", "4f", 0.4924, 0.6266, 0.1409]], "relaxed_in": "r²SCAN+U (U = 3 eV on Cu)", "starting_structure": "a calculated one from the Alexandria database"}, "ground_state": {"method": "r²SCAN+U", "program": "dft", "energy_above_hull_meV_per_atom": 40}, "notes_on_the_results": {"notes": ["By their coarse meshes of k-points, the list's energies can be several meV off.", "The crystal's relaxation began in space group Cmcm with 16 atoms in the primitive cell, and didn't keep that symmetry.", "Spins are opposed in all of the Cu–Cu pairs at 2.97 Å and in none at 3.14 Å. The spins form alternating (010) layers, 2.4 to 3.7 Å apart. The pairs that F bridges at over 140° are Cu–F–Cu at 3.66 Å (140°), all opposed.", "This is the lowest state found from 37 collinear starts. The list's distances and energies, per Cu, are from rougher runs with fewer k-points, on one structure close to the final one. With the two compared states relaxed and with the full k-points, this state lies 6.0 meV per Cu below parallel spins. The order that is lowest in the list has no final run to set against this one, so the pattern of the opposed spins is in doubt. The comparison of the orders leaves out another run of the search, which is ferrimagnetic, with a net 1.0 μB per formula unit, and lies 2.8 meV per Cu above this state. The list leaves out further states, from −6.1 up.", "Parallel spins gain 164 meV per Cu by a distortion that changes the crystal's symmetry, to which an opposed order led, and the comparison allows for that.", "The electrons with a U may settle in several states, and this is the lowest that a search found in this cell. The orbitals with a U have less symmetry than the starting structure, and the atoms were free to follow."]}}